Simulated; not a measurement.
{"formula": "AgCdO2", "space_group": "C2/m", "property": "elastic stiffness", "method": {"name": "r²SCAN, from the stresses under strains of about 2% with the atoms relaxed, at 0 K", "program": "dft", "known_error": "In our tests of r²SCAN on semiconductors and insulators without moments, the bulk modulus was typically 6% from the measured one (167 crystals), and the shear modulus 4%, mostly too high (57). The strained cells have tetrahedra with Blöchl's correction."}, "notes": ["The constants are the independent ones, in Voigt's notation, with x along a and y in the plane of a and b.", "The first three moduli are a polycrystal's, as Hill's means of Reuss's and Voigt's bounds, and they give the sound speeds and the Debye temperature. The hydrostatic bulk modulus is a single crystal's, in the limit of zero pressure. The minimum conductivity is Cahill's estimate of what vibrations alone would carry in the same solid fully disordered, at high temperature, and isn't the crystal's.", "An elastically stable crystal can still have unstable vibrations.", "The remaining notes are on the crystal's structure and ground state.", "The gap of an oxide of Zn, Cd, In or tetravalent Sn in r²SCAN is often half the real one."], "caution": "The crystal's structure or ground state is in some doubt; see the notes after the results.", "structure": {"cell": {"a": 6.722, "b": 9.166, "c": 3.38, "beta": 92.21}, "sites": [["Ag", "2a", 0, 0, 0], ["Ag", "2b", 0, 0.5, 0], ["Cd", "4f", 0.25, 0.25, 0.5], ["O", "4g", 0, 0.2266, 0], ["O", "4i", 0.2499, 0, 0.3726]], "relaxed_in": "r²SCAN", "starting_structure": "a calculated one from the Materials Project"}, "values": {"bulk_modulus_GPa": 127, "shear_modulus_GPa": 34.3, "young_modulus_GPa": 94.3, "poisson_ratio": 0.38, "elastically_stable": true, "elastic_constants_GPa": {"C11": 170, "C12": 111, "C13": 102, "C22": 192, "C23": 103, "C33": 158, "C44": 32.6, "C55": 38.0, "C66": 36.0, "C15": 3.2, "C25": 14.6, "C35": 4.1, "C46": 7.5}, "density_g_per_cm3": 8.05, "hydrostatic_bulk_modulus_GPa": 125, "bulk_modulus_bounds_GPa": [125, 128], "shear_modulus_bounds_GPa": [33.6, 34.9], "universal_anisotropy_index": 0.22, "bulk_over_shear_modulus": 3.7, "young_moduli_along_x_y_z_GPa": [88.0, 102, 85.9], "linear_compressibilities_along_x_y_z_per_TPa": [2.57, 1.98, 3.42], "longitudinal_sound_speed_km_per_s": 4.63, "transverse_sound_speed_km_per_s": 2.06, "mean_sound_speed_km_per_s": 2.33, "debye_temperature_K": 295, "minimum_lattice_thermal_conductivity_W_per_m_K": 0.88}, "ground_state": {"method": "r²SCAN", "program": "dft", "energy_above_hull_meV_per_atom": 6, "magnetic_order": "none"}, "notes_on_the_results": {"notes": ["The remaining notes are on the crystal's structure and ground state.", "Only estimates put some other structures of this formula higher, so one may still be lower. They rest partly on a stored DFT result in the DFT code's r²SCAN, and partly on a structure that a learned potential relaxed, and DFT didn't."]}, "run_times": {"this_property": ["r²SCAN relaxation in a fixed cell for the elastic constants, 8 runs (8 atoms, 2,880 k-points): from 35 s (4 steps) to 89 s (5 steps) on 16 vCPUs, summing to 6.8 min."]}}